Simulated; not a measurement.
{"formula": "LiCaCrF6", "space_group": "P-31c", "property": "orbital make-up of the electronic states", "method": {"name": "r²SCAN+U (U = 1 eV on Cr), with Löwdin's projections of the states", "program": "our DFT code", "known_error": "In our tests on eleven compounds of Cr to Ni, VASP's U, which acts on other orbitals than our DFT code's, gave the d states 1 to 9 points more of the valence edge, in one made the lowest empty state another band's, and moved the d states' centre up by up to 0.4 eV and the anion's p down by up to 0.6 in the five where those were compared, while another choice of orbitals often changes a share by 10 to 60% of itself."}, "notes": ["Our DFT code projects the states on free atoms' orbitals, made orthogonal by Löwdin's method, and our own script averages over energy, so counts and shares are approximate.", "A shell's centre is the mean energy of the middle 80% of its filled states, over all its element's atoms, and its marks are the means around their 10% and 90% points. Its count includes its share of the bonds, so a formally empty shell has one too.", "What a shell has below the lowest energy that is counted, as in the 2s bands of N, O and F, is left out, so its count can be short.", "Energies are from the valence-band top, and states are counted down to −12 eV. A shell may have gaps between its marks, so its centre is a mean and needn't be a level. Weight in a distant band can pull a mark far out, and the centre too.", "The U lowers the filled states of the shell that it acts on and raises the empty ones, so these figures depend on its size.", "The shares of the highest filled and the lowest empty state are means over any states that are degenerate with them. Those within 0.3 eV can differ, since a flatter band nearby can outweigh that state.", "The rest of the states lies in shells that aren't named, such as most elements' outer s, or in no orbital, as between the atoms. Most metals' empty p shells aren't projected on, so their neighbours' counts and shares take in part of that weight.", "The empty d shell of Ca is projected on for the shares, and not for the counts.", "The d shell of Ca is wide enough to take in part of the neighbours' states, so its weight in the filled states can be too high.", "The remaining notes are on the crystal's structure and ground state.", "In our tests on five chlorides and bromides, the gap in r²SCAN with a U was up to 1.5 eV too narrow. We have tested no fluoride, whose gap may be several eV too narrow.", "r²SCAN+U can choose the wrong magnetic order, or give one to a crystal that really has none."], "caution": "The crystal's structure or ground state is in some doubt; see the notes after the results.", "structure": {"cell": {"a": 5.085, "c": 9.791}, "sites": [["Li", "2c", "1/3", "2/3", 0.25], ["Ca", "2b", 0, 0, 0], ["Cr", "2d", "2/3", "1/3", 0.25], ["F", "12i", 0.0147, 0.3633, 0.6404]], "relaxed_in": "r²SCAN+U (U = 1 eV on Cr)", "starting_structure": "a calculated one from the Materials Project"}, "values": {"filled_shells": {"Cr 3d": {"electrons_per_atom": 3.9, "centre_eV": -1.98, "lower_mark_eV": -4.9, "upper_mark_eV": 0.0}, "F 2p": {"electrons_per_atom": 5.7, "centre_eV": -3.55, "lower_mark_eV": -4.9, "upper_mark_eV": -2.5}}, "shares_within_0.3_eV_of_the_valence_band_top_percent": {"Cr 3d": 70, "F 2p": 25, "Ca 3d": 1, "the rest": 3}, "shares_within_0.3_eV_of_the_conduction_band_bottom_percent": {"Cr 3d": 73, "F 2p": 19, "Ca 3d": 1, "the rest": 7}, "shares_of_the_highest_filled_state_percent": {"Cr 3d": 68, "F 2p": 29, "the rest": 2}, "shares_of_the_lowest_empty_state_percent": {"Cr 3d": 73, "F 2p": 17, "Ca 3d": 3, "the rest": 7}, "other_spins_edge_below_the_valence_band_top_eV": 2.32, "other_spins_edge_above_the_conduction_band_bottom_eV": 0.81, "top_and_bottom_have_opposite_spins": false}, "ground_state": {"method": "r²SCAN+U", "program": "our DFT code", "energy_above_hull_meV_per_atom": 0, "magnetic_order": "ferromagnetic", "kind_of_order_is_decided_in_this_method": false}, "notes_on_the_results": {"notes": ["The remaining notes are on the crystal's structure and ground state.", "The magnetic order is undecided, since the lowest states are too close to rank with confidence.", "The gap depends on the order: in r²SCAN+U and on the same k-points, another state, with opposed spins and no net moment, has a gap that is 0.06 eV wider."]}, "run_times": {"this_property": ["Our DFT code, r²SCAN+U single point with density of states, 2 runs (18 atoms, 108 k-points, 1,014-point k-mesh for the density of states, spin-polarised): 24 to 26 s each on 16 vCPUs (AMD EPYC).", "Of these, the runs added for the analysis of the shells (methods run: r²SCAN+U) used 6.4 vCPU-minutes.", "Of these, the runs added for the analysis of the band edges (methods run: r²SCAN+U) used 6.9 vCPU-minutes.", "A calculation may also rest on runs that weren't added for it."]}}